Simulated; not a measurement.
{"material": "amorphous Y₀.₇Si₀.₃O₁.₄₁N₀.₁₆ on SiGe₃", "family": "amorphous insulators on silicon, germanium and other cubic channels", "design": {"channel": "SiGe3", "host": "Y", "guest": "Si", "share": 0.3, "nitrogen": 0.1}, "what": "one cell of amorphous Y₀.₇Si₀.₃O₁.₄₁N₀.₁₆", "formula": "Y28N6O57Si12", "method": "Quenched from the melt with the learned potential PET-MAD, which also gave the vibrations, and relaxed with its cell in r²SCAN (our DFT code). The gap with vibrations is from one snapshot, so its difference from the gap at rest is noisy. A gap is at Γ. It passes over one filled level for every 20 anions, and up to as many empty ones that are spread over fewer than ten atoms. The optical permittivity is from r²SCAN in VASP.", "check_against_measurements": {"summary": "This method failed its check, against internal photoemission from one group on 12 channels and photoemission from seven groups on silicon. Between channels, a change in the insulator's conduction edge over the channel's valence edge was 0.68 eV off (root mean square), where 0.5 was allowed and predicting no change gives 0.70. A change of insulator was 0.69 eV off for electrons, against 0.64, and 0.87 for holes, against 0.92. Without silica, both were about twice as far off as predicting no change. Against internal photoemission, the conduction edges of insulators other than silica lay 0.5 eV too low on silicon, on average, and 0.5 eV too high on germanium. Barriers for holes were 0.7 eV too high on average, and Al₂O₃'s and HfO₂'s on silicon 0.9 to 2.3 eV too high. Nine of the alloy channels weren't compared, SiGe among them. The channel's gap, which the barrier for electrons subtracts, is unchecked, as are the density, the permittivity and the bonds.", "properties": {}}, "caveats": ["By our own rule, a cell is partly crystallised if its cations' strongest Bragg peak is over half a perfect crystal's. Glassy ones have 0.15 to 0.4 of it, and some lie between.", "The hybrid's gaps of these glasses can miss those of real films by about 2 eV either way. Silica's is 9.9 eV against a measured 8.9 (Afanas'ev and Stesmans, 2000)."], "quench_ps": 13.8, "partly_crystallised": false, "density_g_cm3": 4.324, "optical_permittivity_zz": 3.526, "gap_ev": {"r2scan": 3.853, "hse06": 4.718, "dielectric_dependent_pbe0": 5.73, "dielectric_dependent_pbe0_with_vibrations": 5.779}, "cations": {"Si": {"anions_around": 4.0, "median_bond_angstrom": 1.646}, "Y": {"anions_around": 6.357, "median_bond_angstrom": 2.309}}, "largest_force_left_ev_angstrom": 0.059, "structure_from_learned_potential": {"lattice_angstrom": [[11.405, 0.0, 0.0], [0.0, 11.405, 0.0], [0.0, 0.0, 11.405]], "sites_fractional": [["Si", 0.4575, 0.5783, 0.7223], ["Si", 0.2334, 0.0962, 0.1941], ["O", 0.5866, 0.2943, 0.215], ["Y", 0.6781, 0.9107, 0.8625], ["O", 0.3649, 0.145, 0.8759], ["O", 0.5702, 0.7657, 0.9757], ["O", 0.8629, 0.6996, 0.0477], ["Y", 0.7169, 0.3208, 0.0543], ["O", 0.75, 0.4855, 0.1513], ["N", 0.688, 0.9155, 0.4523], ["Si", 0.5915, 0.8749, 0.3514], ["O", 0.1507, 0.1896, 0.7041], ["Y", 0.4237, 0.4053, 0.2609], ["O", 0.6633, 0.3953, 0.4093], ["Y", 0.3894, 0.0968, 0.3871], ["Y", 0.1243, 0.5212, 0.3363], ["Y", 0.6124, 0.612, 0.1059], ["Y", 0.624, 0.0669, 0.5655], ["O", 0.3862, 0.7419, 0.1991], ["O", 0.827, 0.932, 0.9859], ["Si", 0.8809, 0.6483, 0.416], ["O", 0.1757, 0.8331, 0.5033], ["Y", 0.9093, 0.0947, 0.6402], ["O", 0.5425, 0.1401, 0.7394], ["O", 0.7589, 0.6584, 0.4852], ["Y", 0.9495, 0.1879, 0.2704], ["O", 0.0883, 0.7316, 0.7053], ["O", 0.7581, 0.2126, 0.612], ["O", 0.974, 0.7329, 0.4911], ["N", 0.5555, 0.0214, 0.9663], ["O", 0.9507, 0.1498, 0.8154], ["Si", 0.4529, 0.7599, 0.8871], ["O", 0.9621, 0.9606, 0.2335], ["Y", 0.0994, 0.8506, 0.3112], ["O", 0.8115, 0.3722, 0.8675], ["Y", 0.8212, 0.8492, 0.1628], ["Y", 0.2482, 0.9775, 0.914], ["Y", 0.5986, 0.5454, 0.5013], ["O", 0.6296, 0.518, 0.9372], ["O", 0.0709, 0.9255, 0.9386], ["N", 0.5708, 0.2711, 0.9292], ["Y", 0.9184, 0.5536, 0.1527], ["Y", 0.19, 0.5768, 0.7958], ["N", 0.3492, 0.6186, 0.6279], ["O", 0.0293, 0.3714, 0.2444], ["O", 0.7956, 0.7612, 0.7777], ["Y", 0.1478, 0.2896, 0.5396], ["O", 0.4218, 0.4514, 0.4631], ["O", 0.5578, 0.1907, 0.4217], ["O", 0.936, 0.5637, 0.8243], ["O", 0.8583, 0.1971, 0.1044], ["O", 0.4895, 0.7794, 0.4134], ["Y", 0.9635, 0.0677, 0.004], ["O", 0.3515, 0.8198, 0.9701], ["Y", 0.9708, 0.7643, 0.8932], ["Y", 0.3462, 0.1192, 0.6826], ["O", 0.9288, 0.516, 0.4063], ["O", 0.5262, 0.5849, 0.3054], ["O", 0.5045, 0.9735, 0.2918], ["Y", 0.7941, 0.8242, 0.5918], ["O", 0.9873, 0.4299, 0.0106], ["O", 0.3099, 0.6319, 0.3907], ["Si", 0.6453, 0.2696, 0.3417], ["O", 0.5817, 0.6354, 0.6775], ["O", 0.2479, 0.4507, 0.9495], ["O", 0.6371, 0.8126, 0.2243], ["O", 0.4887, 0.836, 0.7719], ["O", 0.8817, 0.7059, 0.2875], ["Si", 0.426, 0.6859, 0.322], ["Y", 0.2655, 0.6273, 0.0769], ["Y", 0.6533, 0.3112, 0.7487], ["Y", 0.4755, 0.9124, 0.1059], ["O", 0.9761, 0.9155, 0.608], ["O", 0.1273, 0.1949, 0.941], ["O", 0.2191, 0.0105, 0.3097], ["O", 0.4851, 0.4355, 0.7314], ["N", 0.1823, 0.4752, 0.5167], ["O", 0.9782, 0.2174, 0.4896], ["O", 0.3023, 0.0179, 0.0991], ["O", 0.3119, 0.2119, 0.2337], ["O", 0.1181, 0.6802, 0.22], ["Y", 0.1484, 0.3389, 0.0844], ["Si", 0.5099, 0.1402, 0.8932], ["Si", 0.0652, 0.8041, 0.5873], ["Y", 0.4457, 0.4273, 0.9298], ["O", 0.3031, 0.2031, 0.5154], ["O", 0.2705, 0.9523, 0.7252], ["O", 0.7322, 0.4554, 0.6363], ["O", 0.1062, 0.1457, 0.1541], ["N", 0.4007, 0.6233, 0.8549], ["O", 0.248, 0.4636, 0.2018], ["Si", 0.9404, 0.4328, 0.8765], ["Si", 0.3153, 0.536, 0.5093], ["O", 0.7518, 0.9854, 0.6903], ["O", 0.4508, 0.5093, 0.1014], ["Si", 0.0729, 0.2251, 0.8163], ["Y", 0.7368, 0.5793, 0.7933], ["Y", 0.8296, 0.3563, 0.4998], ["Y", 0.3614, 0.8344, 0.6118], ["O", 0.135, 0.6697, 0.9434], ["O", 0.7788, 0.2223, 0.3484], ["O", 0.4381, 0.001, 0.5502], ["O", 0.0404, 0.3649, 0.7931]]}, "structure_after_r2scan": {"lattice_angstrom": [[11.323, -0.262, 0.024], [-0.262, 11.481, 0.036], [0.024, 0.036, 11.297]], "sites_fractional": [["Si", 0.4579, 0.5782, 0.726], ["Si", 0.2285, 0.0928, 0.1914], ["O", 0.5858, 0.3014, 0.2171], ["Y", 0.6748, 0.9122, 0.8646], ["O", 0.3619, 0.1517, 0.8756], ["O", 0.568, 0.7664, 0.979], ["O", 0.8646, 0.7296, 0.0366], ["Y", 0.7267, 0.3258, 0.0632], ["O", 0.7656, 0.5016, 0.1443], ["N", 0.689, 0.9204, 0.4522], ["Si", 0.5915, 0.8741, 0.3522], ["O", 0.1557, 0.2151, 0.6893], ["Y", 0.4187, 0.4023, 0.2651], ["O", 0.6661, 0.3908, 0.4171], ["Y", 0.3894, 0.0875, 0.3817], ["Y", 0.1192, 0.5163, 0.3401], ["Y", 0.6167, 0.6108, 0.1097], ["Y", 0.622, 0.0668, 0.5666], ["O", 0.3872, 0.7328, 0.2005], ["O", 0.8153, 0.9578, 0.9888], ["Si", 0.8766, 0.6511, 0.4035], ["O", 0.1749, 0.8362, 0.5019], ["Y", 0.9073, 0.0894, 0.6394], ["O", 0.5398, 0.1434, 0.7381], ["O", 0.754, 0.6596, 0.4734], ["Y", 0.948, 0.164, 0.2792], ["O", 0.0895, 0.7253, 0.7011], ["O", 0.7591, 0.2124, 0.6141], ["O", 0.9741, 0.7318, 0.4837], ["N", 0.54, 0.016, 0.9586], ["O", 0.9548, 0.1657, 0.8047], ["Si", 0.4502, 0.7561, 0.8895], ["O", 0.9571, 0.9631, 0.2502], ["Y", 0.0895, 0.8444, 0.3127], ["O", 0.8158, 0.3672, 0.8765], ["Y", 0.8164, 0.866, 0.1601], ["Y", 0.2562, 0.9772, 0.9159], ["Y", 0.5997, 0.5354, 0.5072], ["O", 0.6314, 0.5184, 0.9391], ["O", 0.07, 0.9358, 0.9338], ["N", 0.5771, 0.2687, 0.9333], ["Y", 0.9354, 0.5925, 0.1264], ["Y", 0.1869, 0.5651, 0.7969], ["N", 0.3451, 0.6125, 0.6349], ["O", 0.0676, 0.3268, 0.301], ["O", 0.7981, 0.7633, 0.7787], ["Y", 0.1497, 0.2762, 0.4926], ["O", 0.4161, 0.4482, 0.4692], ["O", 0.5584, 0.1848, 0.4195], ["O", 0.931, 0.5673, 0.8468], ["O", 0.8683, 0.2021, 0.107], ["O", 0.4869, 0.7787, 0.4156], ["Y", 0.9653, 0.0842, 0.9903], ["O", 0.3465, 0.8126, 0.9708], ["Y", 0.9807, 0.7722, 0.8773], ["Y", 0.3419, 0.1269, 0.6775], ["O", 0.922, 0.5208, 0.3904], ["O", 0.5248, 0.583, 0.3111], ["O", 0.507, 0.9699, 0.2903], ["Y", 0.7842, 0.8204, 0.59], ["O", 0.9916, 0.4287, 0.0257], ["O", 0.3069, 0.6257, 0.3962], ["Si", 0.6456, 0.2705, 0.3423], ["O", 0.5847, 0.6382, 0.6771], ["O", 0.2484, 0.4477, 0.9545], ["O", 0.6362, 0.8117, 0.2255], ["O", 0.4837, 0.831, 0.7706], ["O", 0.8839, 0.7189, 0.2783], ["Si", 0.4255, 0.6805, 0.326], ["Y", 0.2692, 0.6202, 0.0727], ["Y", 0.6604, 0.3105, 0.7514], ["Y", 0.4732, 0.9062, 0.107], ["O", 0.9733, 0.9065, 0.6152], ["O", 0.1303, 0.2121, 0.9319], ["O", 0.207, 0.014, 0.3122], ["O", 0.4895, 0.4377, 0.7323], ["N", 0.1747, 0.4644, 0.5193], ["O", 0.9689, 0.1974, 0.4908], ["O", 0.3023, 0.0102, 0.1062], ["O", 0.3086, 0.2123, 0.226], ["O", 0.1115, 0.6752, 0.2164], ["Y", 0.1495, 0.3316, 0.0928], ["Si", 0.5076, 0.1409, 0.8929], ["Si", 0.0623, 0.8016, 0.5856], ["Y", 0.4491, 0.4198, 0.9323], ["O", 0.3108, 0.1991, 0.5036], ["O", 0.267, 0.9565, 0.7251], ["O", 0.7423, 0.4573, 0.6377], ["O", 0.1036, 0.1351, 0.1418], ["N", 0.4024, 0.6171, 0.8615], ["O", 0.2446, 0.4662, 0.2033], ["Si", 0.9432, 0.4347, 0.8899], ["Si", 0.3098, 0.5294, 0.5156], ["O", 0.7453, 0.9811, 0.6901], ["O", 0.4547, 0.5009, 0.1047], ["Si", 0.0801, 0.2442, 0.8047], ["Y", 0.7386, 0.5809, 0.795], ["Y", 0.8383, 0.3529, 0.4977], ["Y", 0.3551, 0.8351, 0.6149], ["O", 0.1294, 0.6635, 0.9455], ["O", 0.7795, 0.2284, 0.342], ["O", 0.4338, 1.0, 0.5491], ["O", 0.0458, 0.3842, 0.7989]]}, "run_times": ["r²SCAN and HSE06 on the channel's crystal in our DFT code (8 atoms): 227 s on 16 vCPUs (AMD EPYC).", "melt, quench and vibrations of the glass with PET-MAD, 6 runs (103 atoms): 1,673 to 2,345 s each on 4 vCPUs (AMD EPYC).", "r²SCAN relaxation of the glass in our DFT code, 6 runs (103 atoms): 147 to 451 s each on 16 vCPUs (AMD EPYC, Intel Xeon).", "levels of the glass in our DFT code, once with HSE06 and twice with dielectric-dependent PBE0, 6 runs (103 atoms): 207 to 325 s each on 16 vCPUs (AMD EPYC, Intel Xeon).", "melt and quench of the insulator on the channel with PET-MAD, 10 runs (232 atoms): 556 to 2,090 s each on 16 vCPUs (AMD EPYC, Intel Xeon).", "r²SCAN relaxation of the stack in our DFT code, 10 runs (232 atoms): 200 to 731 s each on 16 vCPUs (AMD EPYC, Intel Xeon)."]}